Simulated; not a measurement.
{"formula": "Ag2MgTiSe4", "space_group": "I-4", "property": "relaxed structure and formation energy", "method": {"name": "r²SCAN+rVV10", "program": "dft"}, "notes": ["A learned potential took the relaxation's first steps, and DFT finished it. No distortion of lower symmetry was looked for, except any that an order of spins or orbitals brings, so the crystal may be unstable against one.", "The hull is built from a list of measured and predicted phases of these elements, in the same method. Most of those were relaxed by a learned potential and then loosely by DFT, which in a few left the potential's cell as it was.", "In our tests the cohesive energies of 22 transition metals missed by 0.4 eV per atom on average, and a compound carries its elements' errors in proportion.", "A label such as Ag1 counts that element's sites, in the structure's order.", "Our list of phases has no other structure of this formula, so none was compared.", "r²SCAN+rVV10 puts Cu's and Ag's filled d levels too high, so such a compound's gap is typically 0.6 to 1.1 eV too narrow, and can close."], "structure": {"cell": {"a": 5.984, "c": 11.459}, "sites": [["Ag", "2a", 0, 0, 0], ["Ag", "2c", 0, 0.5, 0.25], ["Mg", "2b", 0, 0, 0.5], ["Ti", "2d", 0, 0.5, 0.75], ["Se", "8g", 0.2267, 0.2622, 0.6303]], "relaxed_in": "r²SCAN+rVV10", "before_relaxation": {"source": "a calculated one from the Alexandria database", "space_group": "I-4", "cell": {"a": 6.053, "c": 11.645}, "sites": [["Ag", "2a", 0, 0, 0], ["Ag", "2c", 0, 0.5, 0.25], ["Mg", "2b", 0, 0, 0.5], ["Ti", "2d", 0, 0.5, 0.75], ["Se", "8g", 0.2257, 0.2631, 0.6307]]}}, "values": {"formation_energy_eV_per_atom": -0.814, "energy_above_hull_meV_per_atom": 90, "cohesive_energy_eV_per_atom": 3.8, "band_gap_eV": 1.34, "gap_is_direct": false, "least_direct_gap_eV": 1.69, "density_g_per_cm3": 4.89, "volume_Å3_per_atom": 25.65, "magnetic_order": "none", "dimensions_of_bonding": 3, "is_polar": false, "nearest_neighbours_Å": {"Ti–Se": 2.4, "Mg–Se": 2.56, "Ag–Se": 2.63}, "neighbours": {"Ag1": "4 Se at 2.63 Å [AgSe₄ tetrahedron]", "Ag2": "4 Se at 2.65 Å [AgSe₄ tetrahedron, angles 106 to 118°]", "Mg": "4 Se at 2.56 Å [MgSe₄ tetrahedron]", "Ti": "4 Se at 2.40 Å [TiSe₄ tetrahedron]", "Se": "1 Ti at 2.40 Å, 1 Mg at 2.56 Å and 2 Ag at 2.63 and 2.65 Å"}, "lowest_mixture_of_other_formulas": [{"formula": "Ag2Se", "space_group": "P2_12_12_1", "share_of_atoms": 0.375, "formation_energy_eV_per_atom": -0.125, "structure_is_from": "the Materials Project"}, {"formula": "TiSe2", "space_group": "P-3m1", "share_of_atoms": 0.375, "formation_energy_eV_per_atom": -1.304, "structure_is_from": "the Materials Project"}, {"formula": "MgSe", "space_group": "Fm-3m", "share_of_atoms": 0.25, "formation_energy_eV_per_atom": -1.473, "structure_is_from": "the Materials Project"}], "energy_above_that_mixture_meV_per_atom": 90}, "notes_on_the_results": {"notes": ["Through its 4 Se, each Ag shares corners with 4 Ag (Ag–Se–Ag 103°), 4 Mg and 4 Ti. Through its 4 Se, Mg shares corners with 8 Ag and 4 Ti. Through its 4 Se, Ti shares corners with 8 Ag and 4 Mg.", "The formation energy is relative to fcc Ag, hcp Mg, ω-Ti (lower in r²SCAN+rVV10 than its usual form) and trigonal Se.", "No moments survive from a start with parallel spins.", "The band gap is indirect, from a point near k = (0.47, 0.03, 0) to the zone-boundary point k = (0, 0, 1). The least direct gap lies at a point near k = (0.57, 0, 0). Here k is in the reciprocal axes of the conventional cell."], "on_the_method": {"known_error": "On compounds with a large volume per atom in our tests, it missed measured formation enthalpies by 0.06 eV per atom and volumes by 1.7% on average. Its competing phases and elements may have used any of our builds. Put on one zero, their energies agreed within 0.13 meV per atom in nine of ten, but about one magnetic run in fifty ended in another state."}}, "run_times": {"relaxation_and_ground_state": ["The learned potential PET-MAD, first guess at the structure, which DFT may not use (8 atoms): 13 s on 4 vCPUs (AMD EPYC).", "r²SCAN+rVV10 single point, 2 runs (8 atoms): 24 s (4×4×4 k-mesh, spin-polarised) and 24 s (200 k-points) on 4 vCPUs (AMD EPYC).", "r²SCAN+rVV10 relaxation (8 atoms, 4×4×4 k-mesh, 4 steps): 16 s on 4 vCPUs (AMD EPYC).", "r²SCAN+rVV10 single point with band energies, 3 runs (8 atoms, 4×4×4 k-mesh): from 15 s (bands at 42 k-points) to 23 s (bands at 30 k-points) on 4 vCPUs (AMD EPYC), summing to 57 s.", "Together these used 8.9 vCPU-minutes."]}}